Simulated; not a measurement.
{"formula": "Pt8Al2Ge", "space_group": "C2/m", "property": "electric field gradients and quadrupole couplings", "method": {"name": "r²SCAN", "program": "dft", "known_error": "These runs use's own PAW data, which differ from the ground state's."}, "notes": ["The gradients are for atoms at rest. Vzz is the tensor's principal value of largest size. A coupling is the size of eQVzz/h, for the isotope's tabulated quadrupole moment Q (Stone, IAEA, INDC(NDS)-0833, 2021). A site's number counts its element's sites in the structure's order.", "Spin–orbit coupling is left out, which can move the gradients at and beside Pt. In our tests it moved some heavy elements' by next to nothing, and Bi's in Bi₂Se₃ by over half."], "caution": "Some of these results are doubtful; see the notes after them.", "values": {"sites": {"Pt1": {"Vzz_1e21_V_per_m2": 3.09, "asymmetry": 0.66, "Vzz_axis": "along b"}, "Pt2": {"Vzz_1e21_V_per_m2": 8.39, "asymmetry": 0.68, "Vzz_axis": "towards a neighbouring Ge"}, "Pt3": {"Vzz_1e21_V_per_m2": -6.26, "asymmetry": 0.72, "Vzz_axis": "along b"}, "Pt4": {"Vzz_1e21_V_per_m2": -6.7, "asymmetry": 0.95, "Vzz_axis": "at 79° to its shortest bond (to Ge)"}, "Al": {"Vzz_1e21_V_per_m2": 2.28, "asymmetry": 0.29, "isotope": "27Al", "quadrupole_coupling_size_MHz": 8.09, "highest_NQR_line_MHz": 2.39}, "Ge": {"Vzz_1e21_V_per_m2": -1.9, "asymmetry": 0.05, "isotope": "73Ge", "quadrupole_coupling_size_MHz": 9.02, "highest_NQR_line_MHz": 1.5}}}, "structure": {"cell": {"a": 16.217, "b": 3.954, "c": 5.488, "beta": 105.59}, "sites": [["Pt", "4i", 0.1054, 0, 0.4296], ["Pt", "4i", 0.1489, 0, 0.9675], ["Pt", "4i", 0.281, 0, 0.6928], ["Pt", "4i", 0.4735, 0, 0.2511], ["Al", "4i", 0.3161, 0, 0.2703], ["Ge", "2a", 0, 0, 0]], "relaxed_in": "r²SCAN", "starting_structure": "a calculated one from the Alexandria database"}, "ground_state": {"method": "r²SCAN", "program": "dft", "energy_above_hull_meV_per_atom": 77, "magnetic_order": "none"}, "notes_on_the_results": {"notes": ["By Löwdin's projections in the DFT code, Pt2's d orbitals hold 9.03 electrons, and dxy + dx²−y² − (dxz + dyz)/2 − dz² is +0.03, with z along the axis of Vzz; Pt3's d orbitals hold 9.06 electrons, and dxy + dx²−y² − (dxz + dyz)/2 − dz² is +0.01, with z along the axis of Vzz; Pt4's d orbitals hold 9.03 electrons, and dxy + dx²−y² − (dxz + dyz)/2 − dz² is −0.06, with z along the axis of Vzz. These counts move charge from anions to cations, so they compare only between sites with like neighbours, and to about 0.03 electron. A positive imbalance makes Vzz more positive, but uneven p orbitals, which aren't counted, often outweigh it.", "The gradient at Pt1, Pt2, Pt3 and Pt4 is what is left of large parts that cancel.", "At Al and Ge, a coarser mesh of k-points may change the gradient by up to a quarter, or by 0.04 × 10²¹ V/m² where it is small.", "We haven't compared a gradient at Pt1, Pt2, Pt3 and Pt4 with measurement, so the known error doesn't cover it.", "Where the asymmetry is near 1, Vzz's sign and axis say little."]}, "run_times": {"this_property": ["r²SCAN single point with electric field gradients (11 atoms, 1,296 k-points): 40 s on 16 vCPUs (Intel Xeon).", "r²SCAN single point with electric field gradients on a coarser k-mesh as a check (11 atoms, 630 k-points): 57 s on 4 vCPUs (Intel Xeon).", "r²SCAN single point (11 atoms, 630 k-points): 27 s on 16 vCPUs (Intel Xeon).", "Together these used 22 vCPU-minutes."]}}